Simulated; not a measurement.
{"material": "I4/mmm In(101) on P6₃/mmc Ti₂AlN(0001)", "family": "joints between two conductors", "design": {"substrate": "Ti2AlN", "film": "In", "fit": 1}, "method": "One abrupt interface between two stoichiometric slabs in vacuum, at 0 K, with the film strained to the substrate. Indices are on the axes of each space group's standard setting. Each crystal was relaxed beforehand in r²SCAN+rVV10 in VASP. The learned potential PET-MAD ranked its faces and endings, and with D3 chose the arrangement, and but for magnetic metals and some other magnets set the film's thinning and inner displacements and each slab's far face, which DFT holds as they are. r²SCAN+rVV10 in our DFT code (PAW, 480 eV, dipole correction) relaxed up to 6 Å on each side of the interface, and the same atoms of each slab alone, for up to three pairs of endings. The values are those of the pair with the highest work of separation less the cost of its two cuts, which is the potential's less what the bare slabs gain in DFT.", "check_against_measurements": {"summary": "The works were compared with published values for 30 pairs. The 6 pairs of solid elements, whose values rest on estimated surface energies, were 0.27 J/m² off (root mean square), but the 24 of a metal on a carbide, nitride or boride, mostly measured as liquid drops and then raised by 28% (the median by which the solid metals' calculated surface energies exceed their liquids' measured surface tensions), were 1.3 J/m² too high on average, and their differences hardly beat predicting none (1.15 against 1.26 J/m²). The work functions of 41 faces, nearly all of elements, were 0.31 eV off, and 0.11 eV too low on average. Works between other compounds, and the distance, are unchecked. About a fifth of the library was added after this comparison: most of its magnets, ordered alloys and semimetals, every crystal of over 24 atoms, and those with Pr, Nd or a noble gas.", "properties": {"work of separation": {"bar": "missed, with an error in a change of 1.18 J/m², against a bar of 0.45 and 1.44 for predicting no change", "least_change_taken_as_resolved": "1.45 J/m²"}, "contact potential": {"bar": "missed, with an error in a change of 0.41 eV, against a bar of 0.30 and 0.82 for predicting no change", "least_change_taken_as_resolved": "0.45 eV"}}}, "warnings": ["Nothing tests how far the two crystals would react in time, or whether this interface could be grown. Other faces, endings or oxygen contents can give very different values."], "caution": "Some of these results are doubtful; see the notes after them.", "substrate": {"formula": "Ti2AlN", "space_group": "P6_3/mmc", "face": "(0001)", "cells_in_the_ending": 1, "outer_planes_before_relaxing": "Ti, N at 1.2 Å, Ti at 2.3 Å", "on_the_relaxed_bare_face": "each element's outermost atom lies at a depth of 0.0 Å for Ti, 1.1 Å for N and 4.5 Å for Al", "bare_work_function_eV": 4.87}, "film": {"formula": "In", "space_group": "I4/mmm", "face": "(101)", "cells_in_the_ending": 1, "outer_planes_before_relaxing": "In, In at 2.7 Å", "note": "The lattice lengths are the unstrained crystal's, and the bare levels the strained film's.", "bare_work_function_eV": 3.96}, "fit": "7 cells of In(101) on 9 of Ti₂AlN(0001), with [12-1] along [11-20], in 69.0 Å² and 107 atoms; the film is strained by +2.0% and +1.4% in the plane and −2.8% along its normal", "values": {"work_of_separation_J_per_m2": 3.08, "shortest_distance_across_A": 2.83, "contact_potential_eV": -0.92}, "standard_errors": {}, "definitions": {"work_of_separation_J_per_m2": "The energy to part the interface into two relaxed slabs, with the film still strained.", "shortest_distance_across_A": "The shortest distance between an atom of the substrate and one of the film.", "contact_potential_eV": "The film's work function less the substrate's, on the bare faces that join."}, "search": ["the learned potential PET-MAD, with D3's dispersion, relaxed 32 placings of 2 pairs of endings, and has a work of separation of 3.39 J/m² for this one", "Ti₂AlN ends, before relaxing and in one cell of its face, in Ti, N at 1.2 Å, Ti at 2.3 Å"], "other_endings": [], "bonding": "shortest distance across 2.83 Å (In–Ti, the film's atom first); contacts within 1.17 times their covalent radii and 0.7 Å of both atoms' shortest: In–Ti 30.4 per nm² at 2.83–3.04 Å", "structure": {"cell_A": [[8.925, 0.0, 0.0], [-4.463, 7.73, 0.0], [0.0, 0.0, 38.4]], "symbols": "Al Ti N Ti Al Ti N Ti Al Ti N Ti Al Ti N Ti Al Ti N Ti Al Ti N Ti Al Ti N Ti Al Ti N Ti Al Ti N Ti Al Ti N Ti Al Ti N Ti Al Ti N Ti Al Ti N Ti Al Ti N Ti Al Ti N Ti Al Ti N Ti Al Ti N Ti Al Ti N Ti In In In In In In In In In In In In In In In In In In In In In In In In In In In In In In In In In In In", "substrate_atoms": 72, "positions_from_the_learned_potential_A": [[0.0, 1.71, 7.16], [1.49, 0.86, 9.39], [8.92, 0.0, 10.56], [-0.0, 1.72, 11.72], [1.49, 0.86, 13.92], [0.0, 1.74, 16.12], [4.46, 7.73, 17.2], [1.47, 0.84, 18.37], [-1.49, 4.29, 7.16], [-0.0, 3.43, 9.39], [7.44, 2.58, 10.56], [-1.49, 4.29, 11.72], [-0.0, 3.44, 13.92], [-1.48, 4.29, 16.15], [7.43, 2.58, 17.3], [-0.01, 3.43, 18.47], [-2.97, 6.87, 7.16], [-1.49, 6.01, 9.39], [5.95, 5.15, 10.56], [-2.98, 6.87, 11.72], [-1.49, 6.01, 13.92], [-2.96, 6.86, 16.12], [5.95, 5.14, 17.29], [-1.49, 6.01, 18.47], [2.98, 1.71, 7.16], [4.46, 0.86, 9.39], [2.97, 0.0, 10.56], [2.97, 1.72, 11.72], [4.46, 0.86, 13.92], [2.99, 1.72, 16.15], [-1.48, 7.73, 17.29], [4.46, 0.85, 18.48], [1.49, 4.29, 7.16], [2.97, 3.43, 9.39], [1.49, 2.58, 10.56], [1.49, 4.29, 11.72], [2.98, 3.44, 13.92], [1.48, 4.29, 16.15], [1.49, 2.58, 17.3], [2.96, 3.44, 18.48], [0.0, 6.87, 7.16], [1.49, 6.01, 9.39], [-0.0, 5.15, 10.56], [-0.0, 6.87, 11.72], [1.49, 6.01, 13.92], [0.0, 6.86, 16.15], [-0.0, 5.15, 17.34], [1.49, 6.01, 18.47], [5.95, 1.71, 7.16], [7.44, 0.86, 9.39], [5.95, 0.0, 10.56], [5.95, 1.72, 11.72], [7.44, 0.86, 13.92], [5.94, 1.72, 16.15], [1.48, 7.73, 17.3], [7.46, 0.84, 18.37], [4.46, 4.29, 7.16], [5.95, 3.43, 9.39], [4.46, 2.58, 10.56], [4.46, 4.29, 11.72], [5.95, 3.44, 13.92], [4.46, 4.28, 16.15], [4.46, 2.57, 17.33], [5.95, 3.44, 18.49], [2.98, 6.87, 7.16], [4.46, 6.01, 9.39], [2.97, 5.15, 10.56], [2.97, 6.87, 11.72], [4.46, 6.01, 13.92], [2.96, 6.86, 16.12], [2.97, 5.14, 17.3], [4.46, 6.03, 18.37], [5.83, 1.13, 31.24], [7.74, 1.49, 28.59], [6.48, 2.95, 26.04], [5.89, 1.12, 23.57], [1.47, 4.23, 20.88], [5.19, 4.45, 31.24], [-1.82, 4.8, 28.59], [-3.08, 6.27, 26.04], [5.37, 4.38, 23.51], [6.28, 1.57, 20.78], [0.09, 0.03, 31.24], [2.01, 0.38, 28.59], [0.74, 1.85, 26.04], [0.24, 0.06, 23.54], [4.39, 4.67, 20.79], [-0.55, 3.34, 31.24], [1.37, 3.69, 28.59], [0.1, 5.16, 26.04], [-0.33, 3.28, 23.42], [4.45, 7.73, 20.71], [-1.19, 6.65, 31.24], [0.73, 7.01, 28.59], [3.93, 0.75, 26.04], [-1.2, 6.59, 23.5], [-1.55, 4.33, 20.88], [2.64, 2.24, 31.24], [4.56, 2.59, 28.59], [3.29, 4.06, 26.04], [2.84, 2.31, 23.54], [0.06, 6.89, 20.87], [2.0, 5.55, 31.24], [3.92, 5.9, 28.59], [2.65, 7.37, 26.04], [2.14, 5.68, 23.4], [2.68, 1.49, 20.79]], "relaxed_positions_A": [[0.0, 1.71, 7.16], [1.49, 0.86, 9.39], [8.92, 0.0, 10.56], [-0.0, 1.72, 11.72], [1.49, 0.86, 13.92], [0.01, 1.73, 16.14], [4.46, 7.73, 17.25], [1.47, 0.85, 18.41], [-1.49, 4.29, 7.16], [-0.0, 3.43, 9.39], [7.44, 2.58, 10.56], [-1.49, 4.29, 11.72], [0.0, 3.44, 13.92], [-1.48, 4.29, 16.18], [7.44, 2.58, 17.34], [0.02, 3.42, 18.49], [-2.97, 6.87, 7.16], [-1.49, 6.01, 9.39], [5.95, 5.15, 10.56], [-2.98, 6.87, 11.72], [-1.49, 6.01, 13.92], [-2.96, 6.86, 16.14], [5.94, 5.15, 17.33], [-1.53, 6.02, 18.5], [2.98, 1.71, 7.16], [4.46, 0.86, 9.39], [2.97, 0.0, 10.56], [2.97, 1.72, 11.72], [4.46, 0.86, 13.92], [2.99, 1.72, 16.17], [-1.49, 7.73, 17.33], [4.45, 0.86, 18.5], [1.49, 4.29, 7.16], [2.97, 3.43, 9.39], [1.49, 2.58, 10.56], [1.49, 4.29, 11.72], [2.98, 3.44, 13.92], [1.49, 4.29, 16.17], [1.5, 2.58, 17.33], [2.98, 3.44, 18.51], [0.0, 6.87, 7.16], [1.49, 6.01, 9.39], [-0.0, 5.15, 10.56], [-0.0, 6.87, 11.72], [1.49, 6.01, 13.92], [0.0, 6.86, 16.18], [-0.0, 5.15, 17.38], [1.49, 6.03, 18.49], [5.95, 1.71, 7.16], [7.44, 0.86, 9.39], [5.95, 0.0, 10.56], [5.95, 1.72, 11.72], [7.44, 0.86, 13.92], [5.95, 1.72, 16.17], [1.48, 7.74, 17.33], [7.45, 0.86, 18.41], [4.46, 4.29, 7.16], [5.95, 3.43, 9.39], [4.46, 2.58, 10.56], [4.46, 4.29, 11.72], [5.95, 3.44, 13.92], [4.47, 4.28, 16.17], [4.46, 2.58, 17.35], [5.95, 3.43, 18.51], [2.98, 6.87, 7.16], [4.46, 6.01, 9.39], [2.97, 5.15, 10.56], [2.97, 6.87, 11.72], [4.46, 6.01, 13.92], [2.97, 6.86, 16.14], [2.97, 5.15, 17.34], [4.46, 6.04, 18.42], [5.64, 1.23, 31.49], [7.56, 1.58, 28.84], [6.29, 3.05, 26.29], [5.84, 1.2, 23.71], [1.57, 4.35, 20.91], [5.0, 4.54, 31.49], [-2.0, 4.89, 28.84], [-3.27, 6.36, 26.29], [5.24, 4.47, 23.69], [6.12, 1.54, 20.83], [-0.1, 0.12, 31.49], [1.82, 0.48, 28.84], [0.56, 1.95, 26.29], [0.05, 0.02, 23.65], [4.54, 4.59, 20.84], [-0.73, 3.44, 31.49], [1.18, 3.79, 28.84], [-0.08, 5.26, 26.29], [-0.42, 3.27, 23.58], [4.45, 7.76, 20.75], [-1.37, 6.75, 31.49], [0.55, 7.1, 28.84], [3.74, 0.84, 26.29], [-1.26, 6.63, 23.63], [-1.44, 4.2, 20.91], [2.45, 2.33, 31.49], [4.37, 2.69, 28.84], [3.11, 4.15, 26.29], [2.73, 2.3, 23.68], [-0.06, 6.87, 20.89], [1.82, 5.65, 31.49], [3.73, 6.0, 28.84], [2.47, 7.47, 26.29], [1.98, 5.68, 23.6], [2.73, 1.6, 20.84]], "largest_force_eV_per_A": 0.032}, "notes_on_the_results": {"warnings": ["The joined cell has rearranged, moving an atom of In in In by 2.9 Å, and another search could end elsewhere.", "The crystals have begun to react or mix, and the values include that. These atoms have lost at least half of their shortest bonds to their own crystal, and are bonded to the other: 1 In of In (from In to Ti).", "The calculated cell of In differs in shape from its measured one by over 5%, so the fit and the strains may not be the real crystal's."]}, "run_times": ["structure search with the learned potential PET-MAD and D3 (107 atoms): 88 s on 16 vCPUs (Intel Xeon).", "r²SCAN+rVV10 relaxation of a slab in our DFT code, 3 runs (35 to 107 atoms): 37 to 164 s each on 16 vCPUs (AMD EPYC).", "r²SCAN+rVV10 single point of a slab in our DFT code, 3 runs (35 to 107 atoms): 41 to 154 s each on 16 vCPUs (AMD EPYC, Intel Xeon)."]}